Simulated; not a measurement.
{"material": "amorphous CaMgSi₂O₆", "defect": "Cr in place of Mg", "method": "These results are calculated by density functional theory, in the hybrid HSE06 unless a key names another functional. The film is modelled by 6 periodic cells, with no surface, which were chosen from 8 for a low energy, a wide gap and few dangling bonds. First the learned potential PET-MAD-S 1.6 quenched them from the melt at about 70 K/ps, with springs to keep hot anions from pairing. r²SCAN then aged each by keeping whichever of over 100 local disturbances lowered it, and r²SCAN+rVV10 relaxed it to zero stress. Plain r²SCAN then relaxed its atoms once more. Each site is a random Mg atom of a cell. The film only relaxes about the defect, and isn't melted or annealed with it, so an impurity that was there during growth may be bonded otherwise. Our plane-wave PAW DFT code relaxed each charge at fixed volume and spin, first in r²SCAN (500 eV) from distorted starts and from the neighbouring charges' structures, and then in HSE06 (450 eV) from the best of those, at the k-point (¼, ¼, ¼), with Γ too for the band edges. Spin–orbit coupling and zero-point motion are left out. Charged cells have Kumagai and Oba's correction, and vertical levels that of Gake et al., both in our own code, with the film's dielectric constants from perturbation theory in r²SCAN, at Γ in one to three of its cells.", "known_error": "In our tests, mostly on vacancies, H and main-group guests in oxides and nitrides, a site's thermodynamic level in HSE06 moved by 0.05 eV in VASP at the same structures (root mean square), by 0.2 in a cell four times as large, and by 0.2 with 60% more starts, which moved a mean of six sites by 0.1. Most hardly moved, and a few by 1 eV or more. Those starts moved HSE06's vertical levels by 0.4 eV, and formation energies in both HSE06 and r²SCAN by 0.2, apart from two sites in Si₃N₄. Where we compared them, HSE06's gaps of such cells lay from about 1.5 eV under measured ones (SiO₂ and AlN) to about 1 over (Nb₂O₅), so whether a level near an edge is in a real film's gap isn't settled.", "check_against_measurements": "In HSE06, eleven vertical levels in amorphous oxides were 0.9 eV from measured absorption, photoemission and detrapping energies (root mean square), which misses our bar of 0.6, though an absorption also has the attraction that these leave out. The error in a change was 1.2 eV, against 2.1 for predicting none. HSE06's thermodynamic levels in two silicate glasses failed against redox potentials in melts: under 80% of pairs were in order, and changes were worse than predicting none. A melt compensates each charge and these cells don't, and the errors follow the defect's charge, by about 1 eV for each unit.", "warnings": ["Some of these results are doubtful; see the notes after them."], "definitions": "A level is the Fermi level at which two relaxed charges are equal in energy, whatever barrier lies between them. A vertical level keeps the atoms of its first charge, and has no attraction between electron and hole. Each method's edges are its own highest filled and lowest empty levels of the same cell with nothing added. They can be tail states, and they and the film's own traps can lie on the miscoordinated atoms that a fast quench leaves. U is the level at which a charge gains an electron less that at which it loses one. It is given only at sites where every carrier is on or beside the defect, and the spin on the Cr changes in both steps with no bond between anions made or broken, so its mean needn't be the difference of the mean levels. A carrier counts as spread if under about half of it lies in a sphere of 15 atoms' volume. So small a cell can't hold a shallow, hydrogen-like state. A state with no unpaired electron is spin-restricted. Each method has its own state of each charge, which is the lowest that it found, except that one with a spread carrier has to be 0.7 eV lower to count, and one with a carrier trapped elsewhere 0.5 eV. Charges that weren't tried can be lower, as the film itself can trap further carriers. A bond is any contact within 0.45 Å of the covalent radii's sum that no third atom bridges at over 80°. Formation energies have the Fermi level at the method's own valence edge, and exchange atoms with bcc Cr and hcp Mg. They leave out what the glass itself gained, where undoing the defect shows a gain. If the Cr held all the change, its formal valence would be the charge plus 2. An atom's spin or share is that in its Voronoi cell.", "charges_tried": ["+3", "+2", "+1", "0", "−1"], "charges_left_out_as_too_large_for_the_cell": ["+4"], "site": "6 of 6", "place_angstrom": [9.94, 1.36, 0.88], "bonds_of_the_Mg_that_was_there_in_r2scan": "O at 2.00, O at 2.04, O at 2.05, O at 2.11, O at 2.19, O at 2.38 Å", "the_host_cells_atoms_by_number_of_bonds_in_r2scan": {"Ca": {"5": 3, "6": 7, "7": 1}, "Mg": {"4": 8, "5": 2, "6": 1}, "O": {"2": 9, "3": 46, "4": 11}, "Si": {"4": 22}}, "structure_before_relaxing_made_from_the_r2scan_host": {"lattice_angstrom": [[10.848, 0.107, -0.087], [0.106, 11.406, -0.366], [-0.085, -0.363, 11.692]], "positions_angstrom": {"Ca1": [5.95, 3.29, 5.07], "Ca2": [5.22, 10.77, 1.3], "Ca3": [7.24, 5.53, -0.56], "Ca4": [2.15, 2.2, 0.49], "Ca5": [1.87, 5.41, 1.4], "Ca6": [9.53, 8.4, 4.98], "Ca7": [5.25, 1.36, 11.22], "Ca8": [1.21, 5.0, 5.74], "Ca9": [5.76, 8.97, 9.88], "Ca10": [7.33, 5.93, 3.85], "Ca11": [3.5, 9.4, 4.65], "Mg12": [7.43, 0.61, 6.26], "Mg13": [6.41, 8.55, 6.41], "Mg14": [5.19, 4.6, 1.7], "Mg15": [0.28, 10.61, 3.89], "Mg16": [2.89, 1.53, 5.75], "Mg17": [1.35, 9.65, 8.87], "Mg18": [8.44, 0.85, 3.5], "Mg19": [8.37, 2.0, 9.43], "Mg20": [3.11, 7.76, 7.46], "Mg21": [2.69, 7.43, 10.3], "O22": [7.23, 9.54, 2.05], "O23": [7.4, 11.0, 4.23], "O24": [8.64, 0.61, 7.81], "O25": [0.51, 4.76, 10.9], "O26": [10.37, 0.91, 2.98], "O27": [9.91, 2.98, 6.94], "O28": [7.12, 8.36, 4.53], "O29": [8.22, 8.76, 7.06], "O30": [2.56, 4.81, 9.3], "O31": [5.64, 5.95, 7.33], "O32": [5.11, 4.92, 9.82], "O33": [3.75, -0.16, 6.28], "O34": [10.92, 7.16, 6.32], "O35": [5.29, 5.46, 4.81], "O36": [3.23, 7.79, 2.33], "O37": [10.57, 3.15, 4.46], "O38": [0.44, 0.68, 7.78], "O39": [0.65, 7.32, 1.82], "O40": [6.5, 10.77, 11.04], "O41": [1.49, 7.6, 8.61], "O42": [5.5, 6.47, 1.45], "O43": [10.85, 3.17, 0.55], "O44": [3.58, 2.86, 10.76], "O45": [4.27, 3.14, 8.16], "O46": [10.12, 10.62, 5.55], "O47": [4.35, 0.62, 8.75], "O48": [0.25, 5.27, 8.25], "O49": [8.22, 9.53, 9.67], "O50": [8.72, 0.71, 10.82], "O51": [8.24, 1.99, 5.09], "O52": [4.58, 7.87, 5.95], "O53": [5.59, 9.86, 7.59], "O54": [1.76, 9.83, 1.5], "O55": [0.67, 2.85, 9.12], "O56": [6.72, 6.88, 9.64], "O57": [1.98, 9.24, 10.62], "O58": [10.33, 9.99, 8.13], "O59": [3.3, 0.18, 0.55], "O60": [1.65, 2.42, 2.84], "O61": [6.43, 2.09, 9.34], "O62": [0.76, 0.38, 0.29], "O63": [8.37, 4.58, 5.34], "O64": [2.96, 9.75, 7.81], "O65": [4.72, 8.77, 0.21], "O66": [1.71, 2.83, 6.69], "O67": [3.19, 6.63, 0.09], "O68": [1.4, 8.93, 3.88], "O69": [2.03, 4.86, 3.68], "O70": [9.37, 6.78, 3.26], "O71": [8.89, 3.75, 10.47], "O72": [4.22, 7.35, 9.05], "O73": [3.73, 2.81, 4.48], "O74": [3.47, 3.8, 1.87], "O75": [8.32, 2.03, 1.91], "O76": [9.69, 9.71, 2.88], "O77": [9.69, 5.56, 0.92], "O78": [5.89, 1.69, 6.73], "O79": [5.75, 1.53, 1.85], "O80": [1.33, 0.76, 4.81], "O81": [6.48, 3.62, 0.48], "O82": [9.77, 7.55, 8.81], "O83": [6.57, 3.86, 2.96], "O84": [8.99, 10.64, 0.47], "O85": [5.14, 9.88, 3.39], "O86": [3.08, 5.96, 6.5], "O87": [9.06, 8.03, 0.89], "Si88": [10.09, 11.24, 7.02], "Si89": [5.32, 1.87, 8.21], "Si90": [6.71, 9.66, 3.63], "Si91": [0.54, 1.79, 3.84], "Si92": [1.72, 8.47, 2.37], "Si93": [4.22, 10.71, 7.4], "Si94": [6.87, 2.7, 1.81], "Si95": [9.21, 3.24, 5.44], "Si96": [8.09, 10.74, 10.79], "Si97": [10.15, 4.39, -0.18], "Si98": [1.0, 4.41, 9.39], "Si99": [9.89, 6.95, 1.78], "Si100": [5.43, 6.27, 8.92], "Si101": [2.03, 10.71, 0.11], "Si102": [9.04, 8.93, 8.41], "Si103": [8.79, 9.48, 1.6], "Si104": [0.16, 6.88, 7.98], "Si105": [0.5, 2.3, 7.57], "Si106": [4.27, 7.45, 1.01], "Si107": [4.6, 6.21, 6.03], "Si108": [2.83, 3.51, 3.35], "Si109": [3.86, 3.86, 9.56], "Cr110": [9.94, 1.36, 0.88]}}, "gap_in_hse06_ev": 5.56, "gap_in_r2scan_ev": 4.44, "levels": [{"charges": "+3/+2", "above_valence_edge_in_hse06_ev": -0.59, "below_conduction_edge_in_hse06_ev": 6.16, "above_valence_edge_in_r2scan_ev": -1.19, "notes_on_hse06": ["Here it lies below the valence edge, so charge +3 is at best metastable.", "Here a carrier lies mainly on the film's atoms beyond the defect's first neighbours at charge +3, in a trap that the film has anyway or that the defect made."]}, {"charges": "+2/+1", "above_valence_edge_in_hse06_ev": -0.06, "below_conduction_edge_in_hse06_ev": 5.62, "above_valence_edge_in_r2scan_ev": -0.38, "notes_on_hse06": ["Here it lies below the valence edge, so charge +2 is at best metastable."]}, {"charges": "+1/0", "above_valence_edge_in_hse06_ev": 3.36, "below_conduction_edge_in_hse06_ev": 2.21, "above_valence_edge_in_r2scan_ev": 2.8}, {"charges": "0/−1", "above_valence_edge_in_hse06_ev": 4.66, "below_conduction_edge_in_hse06_ev": 0.9, "above_valence_edge_in_r2scan_ev": 3.65}], "vertical_levels": [{"from_charge": "+2", "to_charge": "+1", "above_valence_edge_in_hse06_ev": 1.17, "below_conduction_edge_in_hse06_ev": 4.39}, {"from_charge": "+1", "to_charge": "+2", "above_valence_edge_in_hse06_ev": -1.06, "below_conduction_edge_in_hse06_ev": 6.63, "notes_on_hse06": ["Here it lies within the valence band."]}, {"from_charge": "+1", "to_charge": "0", "above_valence_edge_in_hse06_ev": 5.33, "below_conduction_edge_in_hse06_ev": 0.24}, {"from_charge": "0", "to_charge": "+1", "above_valence_edge_in_hse06_ev": 1.18, "below_conduction_edge_in_hse06_ev": 4.38}, {"from_charge": "−1", "to_charge": "0", "above_valence_edge_in_hse06_ev": 2.55, "below_conduction_edge_in_hse06_ev": 3.01}], "u_by_charge_in_hse06_ev": {"+1": 3.42, "0": 1.31}, "gained_by_the_glass_itself_in_r2scan_ev": 0.15, "states_in_hse06": [{"charge": "+3", "unpaired_electrons": 3, "carriers": "some trapped elsewhere in the film", "formation_energy_in_r2scan_ev": 1.72, "correction_included_in_hse06_ev": 2.24, "bonds_of_the_added_Cr": "O at 1.78, O at 1.85, O at 1.88, O at 1.91, O at 2.05, O at 2.14 Å", "atoms_with_most_spin": [{"atom": "Cr110", "spin": 1.97}, {"atom": "O79", "spin": 0.81, "from_the_added_atom_angstrom": 4.2, "bonds": "Si at 1.69, Ca at 2.40, Ca at 2.59 Å"}, {"atom": "O75", "spin": 0.15, "from_the_added_atom_angstrom": 2.0, "bonds": "Si at 1.61, Cr at 2.05, Mg at 2.12 Å"}], "other_minima": [{"uncorrected_energy_over_this_in_hse06_ev": 0.15, "unpaired_electrons": 1}], "unpaired_electrons_tried_in_either_method": [1, 3], "starts": {"HSE06": 2, "r²SCAN": 16}, "largest_force_ev_per_angstrom": 0.045, "relaxed_positions_of_atoms_that_moved_over_0.15_angstrom": {"Ca2": [5.11, 10.64, 1.29], "Ca4": [2.1, 2.35, 0.44], "Ca5": [2.01, 5.51, 1.48], "Ca6": [9.54, 8.35, 5.13], "Ca10": [7.41, 5.93, 4.01], "Mg14": [5.26, 4.68, 1.81], "Mg15": [0.36, 10.56, 4.05], "Mg18": [8.5, 0.55, 3.62], "O23": [7.3, 10.92, 4.33], "O25": [0.66, 4.32, 11.15], "O26": [10.33, 1.08, 2.72], "O34": [10.83, 6.99, 6.47], "O42": [5.47, 6.49, 1.29], "O43": [10.49, 2.92, 0.68], "O48": [0.1, 5.29, 8.65], "O50": [8.74, 0.75, 11.0], "O51": [8.37, 1.82, 5.08], "O57": [1.88, 9.41, 10.58], "O59": [3.15, 0.29, 0.65], "O62": [0.59, 0.44, 0.4], "O63": [8.24, 4.41, 5.39], "O75": [8.16, 1.71, 1.87], "O76": [9.66, 9.98, 2.93], "O80": [1.2, 0.83, 4.67], "O82": [9.77, 7.63, 8.94], "Si91": [0.49, 1.91, 3.71], "Si97": [10.09, 4.3, -0.06], "Si98": [0.99, 4.3, 9.53], "Si104": [0.11, 6.83, 8.14], "Cr110": [9.88, 1.18, 0.89]}}, {"charge": "+2", "unpaired_electrons": 2, "carriers": "on or beside the defect", "formation_energy_in_r2scan_ev": 0.53, "correction_included_in_hse06_ev": 1.11, "bonds_of_the_added_Cr": "O at 1.83, O at 1.85, O at 1.86, O at 1.95, O at 1.96, O at 2.16 Å", "atoms_with_most_spin": [{"atom": "Cr110", "spin": 2.02}], "other_minima": [{"uncorrected_energy_over_this_in_hse06_ev": 0.01, "unpaired_electrons": 4, "carriers": "some trapped elsewhere in the film"}, {"uncorrected_energy_over_this_in_hse06_ev": 0.07, "unpaired_electrons": 2, "carriers": "some trapped elsewhere in the film"}, {"uncorrected_energy_over_this_in_hse06_ev": 0.1, "unpaired_electrons": 4, "carriers": "some trapped elsewhere in the film"}], "unpaired_electrons_tried_in_either_method": [0, 2, 4], "starts": {"HSE06": 4, "r²SCAN": 19}, "largest_force_ev_per_angstrom": 0.038, "relaxed_positions_of_atoms_that_moved_over_0.15_angstrom": {"Ca5": [2.01, 5.53, 1.49], "Mg18": [8.49, 0.59, 3.6], "Mg21": [2.69, 7.61, 10.3], "O25": [0.64, 4.35, 11.14], "O26": [10.38, 1.01, 2.8], "O34": [10.86, 7.01, 6.44], "O43": [10.49, 2.95, 0.71], "O48": [0.14, 5.28, 8.6], "O51": [8.34, 1.85, 5.08], "O54": [1.57, 9.84, 1.5], "O57": [1.81, 9.4, 10.6], "O59": [3.08, 0.28, 0.67], "O62": [0.52, 0.45, 0.4], "O63": [8.28, 4.44, 5.36], "O75": [8.29, 1.82, 1.86], "O76": [9.62, 9.94, 2.91], "Si97": [10.08, 4.3, -0.08], "Si98": [1.0, 4.3, 9.52], "Si101": [1.88, 10.75, 0.17], "Cr110": [9.81, 1.25, 0.95]}}, {"charge": "+1", "unpaired_electrons": 3, "carriers": "on or beside the defect", "lowest_of_the_charges_tried_at_fermi_levels": "below 3.36 eV", "formation_energy_in_r2scan_ev": 0.15, "correction_included_in_hse06_ev": 0.31, "bonds_of_the_added_Cr": "O at 1.93, O at 1.94, O at 1.97, O at 2.02, O at 2.02, O at 2.17 Å", "atoms_with_most_spin": [{"atom": "Cr110", "spin": 2.81}], "unpaired_electrons_tried_in_either_method": [1, 3], "starts": {"HSE06": 2, "r²SCAN": 10}, "largest_force_ev_per_angstrom": 0.021, "relaxed_positions_of_atoms_that_moved_over_0.15_angstrom": {"Ca5": [1.97, 5.51, 1.47], "O25": [0.61, 4.45, 11.08], "O43": [10.58, 3.0, 0.68], "O48": [0.17, 5.27, 8.5], "O75": [8.24, 1.86, 1.91], "Cr110": [9.84, 1.24, 0.94]}}, {"charge": "0", "unpaired_electrons": 4, "carriers": "on or beside the defect", "lowest_of_the_charges_tried_at_fermi_levels": "above 3.36 eV and below 4.66 eV", "formation_energy_in_r2scan_ev": 2.95, "bonds_of_the_added_Cr": "O at 2.00, O at 2.02, O at 2.15, O at 2.15, O at 2.47, O at 2.47 Å", "atoms_with_most_spin": [{"atom": "Cr110", "spin": 3.72}], "other_minima": [{"uncorrected_energy_over_this_in_hse06_ev": 0.05, "unpaired_electrons": 4}], "unpaired_electrons_tried_in_either_method": [0, 2, 4], "starts": {"HSE06": 2, "r²SCAN": 14}, "largest_force_ev_per_angstrom": 0.041, "relaxed_positions_of_atoms_that_moved_over_0.15_angstrom": {"O25": [0.39, 4.98, 10.73], "O43": [11.16, 3.48, 0.54], "O48": [0.33, 5.28, 8.1]}}, {"charge": "−1", "unpaired_electrons": 5, "carriers": "on or beside the defect", "lowest_of_the_charges_tried_at_fermi_levels": "above 4.66 eV", "formation_energy_in_r2scan_ev": 6.6, "correction_included_in_hse06_ev": 0.02, "bonds_of_the_added_Cr": "O at 2.10, O at 2.15, O at 2.36 Å", "atoms_with_most_spin": [{"atom": "Cr110", "spin": 4.51}], "other_minima": [{"uncorrected_energy_over_this_in_hse06_ev": 0.79, "unpaired_electrons": 5, "carriers": "some trapped elsewhere in the film"}], "unpaired_electrons_tried_in_either_method": [1, 3, 5], "starts": {"HSE06": 2, "r²SCAN": 22}, "largest_force_ev_per_angstrom": 0.019, "relaxed_positions_of_atoms_that_moved_over_0.15_angstrom": {"Ca2": [5.44, 10.81, 1.4], "Ca3": [7.17, 5.48, -0.72], "Ca4": [2.19, 2.1, 0.27], "Ca5": [1.69, 5.29, 1.11], "Ca7": [5.38, 1.39, 11.02], "Ca9": [5.25, 8.94, 10.06], "Mg12": [7.61, 0.59, 6.27], "Mg13": [6.33, 8.45, 6.56], "Mg17": [1.38, 9.7, 9.16], "Mg18": [8.27, 0.77, 3.45], "Mg21": [2.45, 6.95, 10.29], "O22": [7.25, 9.41, 2.2], "O23": [7.55, 10.87, 4.34], "O25": [0.91, 5.51, 10.65], "O26": [10.17, 1.01, 2.97], "O28": [7.02, 8.29, 4.64], "O29": [8.17, 8.95, 7.05], "O30": [2.61, 4.7, 9.01], "O31": [5.68, 6.27, 7.26], "O32": [5.14, 4.82, 9.57], "O34": [10.92, 7.3, 6.23], "O36": [3.29, 7.89, 2.46], "O37": [10.49, 3.26, 4.41], "O38": [0.44, 0.83, 7.86], "O39": [0.72, 7.29, 1.95], "O42": [5.55, 6.44, 1.72], "O43": [11.25, 3.5, 0.32], "O44": [3.64, 2.77, 10.53], "O45": [4.33, 3.05, 7.92], "O48": [0.28, 5.36, 8.06], "O50": [8.56, 0.68, 10.88], "O52": [4.45, 7.95, 5.85], "O53": [5.41, 9.74, 7.65], "O54": [1.76, 9.7, 1.27], "O55": [0.52, 3.08, 9.14], "O56": [6.55, 6.93, 9.72], "O57": [2.68, 8.97, 10.57], "O59": [3.47, 0.14, 0.67], "O61": [6.5, 2.18, 9.22], "O62": [1.12, -0.09, -0.47], "O63": [8.21, 4.55, 5.32], "O64": [2.84, 9.87, 7.87], "O65": [4.94, 8.79, 0.55], "O67": [3.38, 6.59, 0.24], "O68": [1.44, 9.15, 3.79], "O71": [8.83, 3.69, 10.69], "O72": [4.05, 7.21, 9.05], "O74": [3.47, 3.62, 1.76], "O75": [8.81, 3.25, 1.5], "O77": [9.9, 5.54, 1.04], "O78": [6.01, 1.58, 6.64], "O79": [6.96, 1.42, 2.12], "O80": [1.18, 0.88, 4.78], "O81": [6.35, 3.54, 0.48], "O82": [9.67, 7.56, 8.67], "O84": [8.83, 10.53, 0.49], "O85": [5.21, 10.06, 3.49], "Si89": [5.42, 1.83, 8.08], "Si91": [0.4, 1.88, 3.78], "Si94": [7.23, 2.97, 1.76], "Si97": [9.76, 4.01, 0.38], "Si98": [1.01, 4.63, 9.33], "Si101": [2.4, 10.47, -0.04], "Si105": [0.43, 2.46, 7.61], "Si106": [4.37, 7.45, 1.21], "Si109": [3.88, 3.77, 9.31], "Cr110": [10.56, 0.61, 0.89]}}], "notes_on_the_results": {"warnings": ["HSE06 often shares a hole between two O in silica, as at five of our six sites of Al there, where spin resonance finds it on one."]}}